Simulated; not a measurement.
{"film": "NiSi", "face": "NiSi(010)", "precursor": "Ni(CH2CHCH2)Cp", "co_reactants": ["SiH2Cl2"], "abbreviations": {"CpH": "cyclopentadiene, C5H6", "Cp": "cyclopentadienyl, C5H5"}, "about": "A calculated cycle of thermal atomic layer deposition (ALD), in growth on one face of the film itself, so it says nothing of nucleation on another material. Its values are calculated, and use a measurement only where they say so. The precursor and the process may never have been tried, and volatility wasn't calculated. * marks an adsorbed species, (g) a gas and (s) a solid. Formulas show which atoms are joined, and no multiple bonds.", "caveat": "In rev-vdW-DF2's tests of this slab with Cl, CO and an adatom, a finer k-mesh than the energies' moved an energy of adsorption by up to 0.01 eV (0.9%), a wider cell (where the site was the same) by 0.05 eV (3.9%), and more held layers by 0.03 eV (2.3%), where the percentages are of those energies' mean size. Large adsorbates in the wide cell also shift the top atoms sideways, by up to 0.5 Å, which those tests don't cover. ", "series": ["Thermal ALD on NiSi(010) with SiH2Cl2, in which the metal's precursor changes", "Thermal ALD on NiSi(010) from Ni(CH2CHCH2)Cp, in which the co-reactant changes", "Thermal ALD from Ni(CH2CHCH2)Cp and SiH2Cl2, in which the film or its face changes"], "conditions": "Ni(CH2CHCH2)Cp at 10 Pa for 2 s, then SiH2Cl2 at 100 Pa for 10 s, each followed by 5 s in vacuum.", "method": {"slab": "The slab was cut from the crystal at rev-vdW-DF2's lattice (a = 5.156, b = 3.364, c = 5.600 Å), and is 6.7 Å thick, with its lowest 40% of atoms held and Ni and Si outermost. In rev-vdW-DF2 its surface energy is 16% above that of the lowest face that was tried, (111), at chemical potentials midway between those of the film's equilibria with its two neighbouring solids.", "dft": "Plane-wave PAW DFT in our DFT code. Each adsorbed fragment and each step was calculated alone on a slab about 11 to 14 Å wide. Learned potentials proposed poses and paths, and rev-vdW-DF2 gave the structures and the adsorbates' harmonic vibrations. r²SCAN+rVV10, optB88-vdW and RPBE are single points on those. optB88-vdW is close kin to rev-vdW-DF2, so their agreement shows little. RPBE has no dispersion, and can leave a molecule unbound on those structures, which acts as a false barrier to its landing, so its kinetics means little for bulky precursors.", "network": "The steps were listed by rule: the loss of each ligand, the scissions of small fragments, chosen transfers of H and of ligands, and the ways to volatile products. A step outside that list may be faster. A metal complex or silane that any of our cycles doses is taken only in the pose in which it lands, even where a step makes it on the face. Some have a form that is lower by 0.2 to about 2 eV, so such a step can be far too slow. A larger ligand breaks down only by the one or two routes that a rough search with the learned potential PET-MAD found easiest, and takes H in one order. That choice matters: for one Ru precursor, adding other cycles' carbon fragments cut the growth 7 to 600 times, and the precursor's own deposition thousands of times.", "rates": "Harmonic transition-state theory, on the adsorbates' own modes less a saddle's lowest, with those under 50 cm⁻¹ raised to that, and ideal gases with their full entropy. There's no tunnelling, and equivalent paths count once. Diffusion and a molecule's landing in its adsorbed state are assumed to have no barrier. An atom joins or leaves a solid, with no barrier, as a bare adatom. On a flat face a lone one usually lies well above the solid, so the last ligand may leave more easily at a real step or island. A metal atom can also do so with one of the face's O, as at a kink, and in a further run with one halogen. Either can give etching, which may or may not be real. Where DFT's layers of a compound film's own elements, or of Al or Zn, gather into islands, atoms also pass straight between those and the solids, which can speed etching as well as growth, though a step's values are a lone adatom's. Other atoms first have to leave theirs.", "simulation": "Our own mean-field rate equations, with 15 sites a nm² and nothing fitted to measurements, ran from the clean face for up to 100 cycles. Residues can go on building up for thousands, so even a growth that isn't marked as still changing may later fall, or stop. By-products never return, one with a metal, Si or B but no C or H leaves no faster than its vapour pressure in that functional allows (where it isn't also a reactant, and the calculated solids and 100 Pa of O2 can make it up; RPBE's is often many powers of ten above the others', and can give false etching), and the face keeps its structure. In a cycle, residues stay on top and block the face, and a solid that their chemical potentials favour is only noted. The precursor was also run by itself, on the steps that all its cycles on this face share, and once more with its metal's carbides, nitrides, oxides and phosphides free to grow and one atomic layer of the film within reach. Any carbon of its own can also become graphite, with no barrier, in a third such run, and in no other. In those three its own O, and its N except on a nitride, are crowded as its other fragments are. No other solid has a surface of its own, so the model can miss the growth of an oxide that ends a real window. The cycles ended sooner only where they repeated exactly, or were very slow to integrate. Any others are marked as still changing if their deposit varied by over 5% plus 0.005 atoms a nm² in the last 30, unless they swing. A swing's mean can depend on the time steps. The metal and each calculated compound of the film's two elements can grow, with no barrier to nucleation or to mixing, though a bare metal atom reaches a compound only through its pure solid, and one atomic layer of the earlier film can react in each cycle, or in the whole of a reactant's run by itself. Many windows rest on that depth. Si or B that nothing takes up stays adsorbed, so its dose limits itself by assumption. Bare foreign adatoms that are under 1e-20 a site name no solid, unless the face also holds islands of them, or bare carbon chains.", "crowding": "A fragment's binding weakens as in DFT's layers of it, or of one with the same two or more atoms other than H, and steeply beyond the densest, which a small cell can make too sharp for a large ligand. Any other, and NH3, is raised by the layer's spreading pressure times its van der Waals footprint, and if it's volatile by at most its binding. Any attraction in DFT's layers is left out, unless single atoms gather into islands. A gas with a calculated vapour pressure counts as volatile above 1e-4 Pa, a sharp switch that can itself start or stop the growth. Only this cycle's own layers lend their curves, so another cycle on this face may crowd the same fragment differently. A molecule that may lie on top of the layer takes almost no room, so one that evaporates slowly can pile up past a layer. A metal complex's saddle is raised as its reactants are, and any other by the mean of its two sides. There are no hydrogen bonds between unlike species, so NH3 and H2O are hindered too much. In 5678 of our rev-vdW-DF2 calculations of a fragment or a saddle in a layer of another, made after this rule was chosen, the mean rise was 0.52 eV, and 0.80 eV by this rule, whose mean error was 0.50 eV (77% of the rises' mean size). 40% of those layers were of O, CO, Cl or F, and 75% on pure metals. A full layer can jam, since a step's products need their whole size in it, which can give a false lack of growth. Growth can be very sensitive to those sizes: making one residue 7% smaller cut one cycle's a hundredfold, and giving fragments that differ only in H their own sizes, in place of one, moved some onsets by over 200 K, in several functionals alike. The model also assumes that H crowds only H, that bare metal atoms crowd only each other, that a co-reactant's own O, N, halogen, Si, B, Al or Zn species crowd only each other (but for O beside a halide or oxide precursor), and that all the rest crowd each other. In DFT's layers those groups do crowd each other. The assumption stands in for a real layer's defects and for reactions on top of it, so the groups' amounts can add up to more than a real face holds. One further run has a single group. Where a layer was calculated in two cells, and its lone fragment binds more strongly in the wider one than in the narrower, that gain is left out, as is any smaller repulsion."}, "checks_against_measurements": ["This model missed our pass mark against published processes (70% of each outcome right, and temperatures within 50 K, better than guessing their median and 75% in order). So did an earlier version, whose cases guided its changes. It ran at its own doses, on flat faces, and is fitted to no case, but wasn't built blind to any. Growth counted, self-limited or not, at any temperature that the paper tried, unless one foreign solid stayed favoured. The figures are rev-vdW-DF2's. Its new cases are too few for a pass. Of 6 processes that grew the metal, it grew it in 3, but all of those are just old cases with one more dose. In 6 that grew an oxide or a nitride, it grew no metal, but nothing else either. For 7 precursors, its temperatures of decomposition were a mean 219 K from the published ones (42% of the absolute temperature; +162 K with its sign), or 120 K (23%; +40 K) if their carbon can become graphite, against 85 K for guessing their median. Many of the published ones are only upper bounds, and one is disputed. On the old cases, which are no test of the changes, it grew the metal in 19 of the 24 that did (RPBE in 4, and rev-vdW-DF2 in 2 if every adsorbate crowds every other), and wrongly in 3 of the 11 that didn't. It was off by 78 K (16%; +58 K) in 18 lowest reported temperatures of growth, against 47 K for guessing, and by 267 K (50%; +255 K) in 8 of decomposition, or 126 K (24%; +37 K) with graphite, against 86 K. Temperatures outside 50 to 650 °C count as those ends, and without graphite 9 of the 15 precursors didn't decompose below 650 °C. Most of the processes that grew the metal burn the ligands of Ru, Rh or Ir, and none confirms the model's growth from a chloride, or of a silicide or an aluminide.", "The model also missed our pass mark on published processes for Co, Cu, Ni, Pt, W and four nitrides, with no silicide or aluminide among them. They were listed beforehand, but the model was then changed after runs on closely related cycles, and a few weren't calculated. In rev-vdW-DF2 it grew the metal in 13 of 15 that did (7 if every adsorbate crowds every other, and 4 in RPBE), though two of those were only a Cu precursor's own decomposition. The count stayed at 13 until more of nitrogen's steps were added, which made it 14, but that came after these results had been seen, so the gain is no test. It grew the metal in just 2 of 12 more that had been set aside as poorer tests. It grew a conducting nitride in 2 of 10 that did, and only from 450 °C. Of 28 that gave an oxide, another nitride or nothing, it wrongly grew the conductor in 11 (4 with that crowding), and nothing in 14. With O₂ or O₃ as the only co-reactant, all 12 processes of Co, Cu, Ni and W really gave oxides, but it gave the metal in 7. It was off by a mean 122 K (23% of the absolute temperature; +89 K with its sign) in 11 lowest reported temperatures of growth, most of all on the nitrides, against 79 K for guessing their median. In 11 temperatures of decomposition, many only bounds and none on Cu or Ni, it was off by 264 K (51%; +264 K), or 135 K (26%; +84 K) with graphite, against 66 K. Those figures count as 650 °C the 2 that didn't grow below that, and the 7 that didn't decompose (1 with graphite).", "Against the tabulated enthalpies of 26 whole reactions of 12 precursors (halides, carbonyls and RuO₄), for each molecule of precursor, the mean absolute error was 1.57 eV (47% of the mean size) in rev-vdW-DF2, 1.59 (47%) in r²SCAN+rVV10, 1.94 (57%) in optB88-vdW and 1.76 (52%) in RPBE. Every one was too far uphill in every method, so the methods' spread doesn't show this error. VASP repeated three of them in all but RPBE, and was a further 0.05 to 0.36 eV uphill (2% to 13% of the error). In rev-vdW-DF2, 93 differences between them of over 0.3 eV (5.1 on average) were 15% off, and 95% had the right sign. So rev-vdW-DF2 missed our pass mark (0.5 eV and 15%). For 3 that burn two precursors' ligands, the mean absolute error was 5.53 eV (8.9% of the mean size) in rev-vdW-DF2, 4.46 (7.1%) in r²SCAN+rVV10, 5.67 (9.1%) in optB88-vdW and 4.88 (7.8%) in RPBE. So rev-vdW-DF2 missed our pass mark (the same).", "Against 15 barriers of small molecules on Ru, Rh, Ir and NiAl, derived from measurements (three are those of functionals that match molecular beams, one of them RPBE), the mean absolute error was 0.41 eV (46% of the mean size) in rev-vdW-DF2, 0.50 (55%) in r²SCAN+rVV10, 0.35 (39%) in optB88-vdW and 0.16 (18%) in RPBE. On average rev-vdW-DF2 put the 7 from the gas 0.56 eV (77%) too low, the 5 splittings on the surface 0.29 eV (31%) too low and the 3 recombinations 0.28 eV (22%) too high. In rev-vdW-DF2, 29 differences between them of over 0.2 eV (0.87 on average) were 58% off, and 86% had the right sign. So rev-vdW-DF2 missed our pass mark (0.2 eV and 25%, with differences under 50% off and 85% right in sign). RPBE met it. Trends between faces are barely tested. No measured case had a halogen, a precursor or a large ligand, or was on Mo or a silicide.", "Against 9 binding energies of H, O and small molecules on Ru, Rh and Ir, derived from measurements, the mean absolute error was 0.33 eV (29% of the mean size) in rev-vdW-DF2, 0.49 (43%) in r²SCAN+rVV10, 0.33 (29%) in optB88-vdW and 0.29 (25%) in RPBE. In rev-vdW-DF2, all of them were too strong. RPBE's error is mostly that of NH₃ and two alkanes, which it binds too weakly or not at all. In rev-vdW-DF2, 7 differences between them of over 0.2 eV (0.61 on average) were 25% off, and 100% had the right sign. So rev-vdW-DF2 missed our pass mark (0.2 eV and 25%, with differences under 50% off and 85% right in sign). Trends between faces are barely tested. No measured case had a halogen, a precursor or a large ligand, or was on Mo or a compound."], "this_network": {"fragments": 92, "steps": {"with a saddle": 125, "with no saddle on their lowest proposed path": 1, "with an estimated top": 3, "dropped, since a fragment of theirs falls apart by itself": 1}, "layers": 15}, "how_steps_are_given": "Each functional's list is the reaction energy and the barrier (electronic, in eV), and log10 of the rate constant per second at 200, 300 and 400 °C. All are for the bare face, and count from reactants that lie apart, so crowding changes them. A rate is the constant times each reactant's coverage, and a landing's is for one site at its dose's pressure. The bonds and the prefactor are rev-vdW-DF2's, and the prefactor goes with the electronic barrier at 300 °C. The lists of fastest steps rank only scissions, chosen transfers and desorption, and not additions or most other reverse steps, which may be faster.", "cycle": {"simulation": "rev-vdW-DF2's at 300 °C", "outcome": "self-limited growth, off the film's composition, with solid C favoured", "its last cycle's balance for each Ni atom, to two figures, without traces but with side reactions, which an endless supply of gas can make huge": "Ni(CH2CHCH2)Cp(g) + 98 SiH2Cl2(g) → 0.99 NiSi2(s) + CpH(g) + 96 SiCl2(g) + 1.5 C2H2(g) + 96 H2(g) + 4.2 HCl(g)", "route": "One closed route along that cycle's net flows, for one unit of NiSi2. Others run beside it, so its net reaction needn't be the balance.", "net": {"reaction": "Ni(CH2CHCH2)Cp(g) + 5/2 SiH2Cl2(g) → NiSi2(s) + CpH(g) + 1/2 SiCl2(g) + 3/2 C2H2(g) + H2(g) + 4 HCl(g)", "electronic energy, and free energy at 200, 300 and 400 °C with each gas at 1 bar, in eV": {"rev-vdW-DF2": [5.39, 2.18, 1.58, 0.98], "r²SCAN+rVV10": [5.99, 2.78, 2.18, 1.58], "optB88-vdW": [5.69, 2.48, 1.89, 1.29], "RPBE": [5.24, 2.03, 1.43, 0.83]}, "agreement": "The functionals agree on the sign at 300 °C, where they differ by up to 0.75 eV, or 42% of its mean size.", "by_other_methods": {"about": "Enthalpy at 298 K, partly from measurement. The gases and the solid's free atoms are in each method, in Gaussians, with rev-vdW-DF2's vibrations. The atoms condense by their elements' measured enthalpies of sublimation (CRC Handbook, 2000), and a compound forms from its elements in rev-vdW-DF2. It has no spin–orbit coupling, whose lowering of a heavy atom would put deposition further downhill. No rate or simulation uses it. Against the tabulated enthalpies of 12 reductions of gaseous halides and oxides by H₂, the mean absolute error was 0.46 eV (20% of the mean size) in ωB97M-V, 0.55 (23%) in ωB97M(2) and 0.35 (15%) in CCSD(T). So ωB97M-V missed our pass mark (0.5 eV and 15%). On the 26 reactions by which the slabs' methods were checked, the mean absolute error was 0.72 eV (21% of the mean size) in ωB97M-V, 0.85 (25%) in ωB97M(2) and 0.32 (9.4%) in CCSD(T). On the 3 that burn ligands, the mean absolute error was 1.68 eV (2.7% of the mean size) in ωB97M-V, 1.68 (2.7%) in ωB97M(2) and 0.32 (2.1%) in CCSD(T) (on the 1 that gave a value). No scored case had Rh or Ir. The double hybrid ωB97M(2) can break down on Ni and Co complexes: it gives 4.0 eV for Ni(CO)4 → Ni + 4 CO, over twice CCSD(T)'s 1.9. No scored case had Co.", "enthalpy_at_25_°C_eV": {"CCSD(T)": 5.2, "ωB97M-V": 4.54, "ωB97M(2)": 6.38}}}, "doses": [{"dose": "Ni(CH2CHCH2)Cp", "sum": "Ni(CH2CHCH2)Cp(g) + 3 Si* → NiSi2(s) + cyclo[CH(Si)CHCHCHCH]* + 3/2 C2H2(g) + H2(g)", "steps": [{"step": "Ni(CH2CHCH2)Cp(g) → Ni(CH2CHCH2)(Cp)*", "rev-vdW-DF2": [-2.67, 0.0, 3.8, 3.8, 3.7], "r²SCAN+rVV10": [-3.09, 0.0, 3.8, 3.8, 3.7], "optB88-vdW": [-2.57, 0.0, 3.8, 3.8, 3.7], "RPBE": [-0.62, 0.0, 3.8, 2.9, 2.2]}, {"step": "Ni(CH2CHCH2)(Cp)* → Ni(CH2CHCH2)* + (Cp)*", "rev-vdW-DF2": [-1.76, 0.19, 10.8, 11.1, 11.4], "r²SCAN+rVV10": [-1.99, 0.25, 10.1, 10.6, 10.9], "optB88-vdW": [-1.74, 11.0, 11.3, 11.5], "RPBE": [-1.98, 0.16, 11.1, 11.4, 11.6], "bonds_at_the_saddle": "Ni–C 2.44 Å", "log10_prefactor": 12.8}, {"step": "(Cp)* + Si* → cyclo[CH(Si)CHCHCHCH]*", "rev-vdW-DF2": [0.33, 0.81, 5.3, 6.8, 7.8], "r²SCAN+rVV10": [0.38, 0.97, 3.5, 5.3, 6.6], "optB88-vdW": [0.29, 0.75, 5.9, 7.3, 8.3], "RPBE": [0.43, 0.81, 5.2, 6.7, 7.8], "bonds_at_the_saddle": "Si–C 2.58 Å", "log10_prefactor": 13.9}, {"step": "Ni(CH2CHCH2)* → Ni* + CH2CHCH2*", "note": "Its top isn't a converged saddle, but is held where a learned potential's was.", "rev-vdW-DF2": [-0.03, 0.75, 5.2, 6.6, 7.6], "r²SCAN+rVV10": [-0.14, 0.86, 4.0, 5.6, 6.8], "optB88-vdW": [0.0, 0.67, 6.0, 7.3, 8.1], "RPBE": [0.07, 0.65, 6.2, 7.5, 8.3], "log10_prefactor": 13.2}, {"step": "CH2CHCH2* → CH2CHCH* + H*", "rev-vdW-DF2": [0.11, 0.71, 6.5, 7.6, 8.4], "r²SCAN+rVV10": [0.05, 0.76, 5.9, 7.2, 8.0], "optB88-vdW": [0.09, 0.76, 5.9, 7.2, 8.1], "RPBE": [0.8, 5.5, 6.8, 7.7], "bonds_at_the_saddle": "C–H 1.73 Å", "log10_prefactor": 13.8}, {"step": "CH2CHCH* → CHCHCH* + H*", "rev-vdW-DF2": [0.12, 1.03, 4.0, 5.7, 6.9], "r²SCAN+rVV10": [0.06, 1.09, 3.4, 5.2, 6.5], "optB88-vdW": [0.13, 1.01, 4.2, 5.9, 7.1], "RPBE": [0.14, 0.97, 4.6, 6.2, 7.4], "bonds_at_the_saddle": "C–H 1.59 Å", "log10_prefactor": 14.8}, {"step": "CHCHCH* → C2H2* + CH*", "rev-vdW-DF2": [-0.1, 0.92, 3.7, 5.4, 6.5], "r²SCAN+rVV10": [-0.22, 0.98, 3.1, 4.9, 6.1], "optB88-vdW": [-0.13, 0.94, 3.5, 5.2, 6.4], "RPBE": [-0.09, 0.97, 3.2, 4.9, 6.1], "bonds_at_the_saddle": "C–C 2.10 Å", "log10_prefactor": 13.4}, {"step": "CH* → C* + H*", "times": "1/2", "rev-vdW-DF2": [0.46, 0.96, 3.9, 5.5, 6.7], "r²SCAN+rVV10": [0.38, 1.01, 3.4, 5.1, 6.3], "optB88-vdW": [1.04, 3.1, 4.9, 6.1], "RPBE": [0.55, 1.08, 2.7, 4.5, 5.8], "bonds_at_the_saddle": "C–H 1.78 Å", "log10_prefactor": 14.0}, {"step": "CH* + C* → CHC*", "times": "1/2", "rev-vdW-DF2": [0.16, 0.99, 2.4, 4.2, 5.5], "r²SCAN+rVV10": [0.34, 1.16, 0.6, 2.7, 4.3], "optB88-vdW": [0.18, 1.04, 1.9, 3.8, 5.2], "RPBE": [0.11, 0.99, 2.4, 4.2, 5.5], "bonds_at_the_saddle": "C–C 2.25 Å", "log10_prefactor": 12.9}, {"step": "CHC* + H* → C2H2*", "times": "1/2", "rev-vdW-DF2": [-0.63, 0.82, 4.8, 6.3, 7.3], "r²SCAN+rVV10": [-0.63, 0.92, 3.8, 5.5, 6.6], "optB88-vdW": [-0.65, 0.9, 4.1, 5.7, 6.8], "RPBE": [-0.74, 0.81, 5.0, 6.5, 7.5], "bonds_at_the_saddle": "C–H 1.59 Å", "log10_prefactor": 13.6}, {"step": "C2H2* → C2H2(g)", "times": "3/2", "rev-vdW-DF2": [2.76, 2.76, -11.5, -6.5, -3.0], "r²SCAN+rVV10": [3.11, 3.11, -15.3, -9.6, -5.7], "optB88-vdW": [2.69, 2.69, -10.7, -5.9, -2.5], "RPBE": [2.14, 2.14, -4.9, -1.1, 1.6], "log10_prefactor": 17.8}, {"step": "2 H* → H2*", "rev-vdW-DF2": [0.8, 1.15, 1.7, 3.8, 5.2], "r²SCAN+rVV10": [1.01, 1.35, -0.4, 2.0, 3.7], "optB88-vdW": [0.84, 1.24, 0.8, 3.0, 4.6], "RPBE": [0.77, 1.17, 3.6, 5.1], "bonds_at_the_saddle": "H–H 1.38 Å", "log10_prefactor": 13.9}, {"step": "H2* → H2(g)", "rev-vdW-DF2": [0.1, 0.1, 13.0, 13.1, 13.1], "r²SCAN+rVV10": [0.2, 0.2, 13.0, 13.1, 13.1], "optB88-vdW": [0.05, 0.05, 13.0, 13.1, 13.1], "RPBE": [-0.11, 0.0, 13.0, 13.1, 13.1], "log10_prefactor": 13.9}, {"step": "Ni* → Ni(s)"}, {"step": "1/2 Ni(s) + Si* → 1/2 NiSi2(s)", "times": "2"}]}, {"dose": "SiH2Cl2", "sum": "cyclo[CH(Si)CHCHCHCH]* + 5/2 SiH2Cl2(g) → CpH(g) + 1/2 SiCl2(g) + 4 HCl(g) + 3 Si*", "steps": [{"step": "cyclo[CH(Si)CHCHCHCH]* → (Cp)* + Si*", "rev-vdW-DF2": [-0.33, 8.8, 9.7, 10.3], "r²SCAN+rVV10": [-0.38, 0.6, 7.5, 8.6, 9.4], "optB88-vdW": [-0.29, 0.46, 9.0, 9.9, 10.4], "RPBE": [-0.43, 0.39, 9.8, 10.5, 11.0], "bonds_at_the_saddle": "Si–C 2.58 Å", "log10_prefactor": 13.9}, {"step": "SiH2Cl2(g) → SiH2Cl2*", "times": "5/2", "rev-vdW-DF2": [0.0, 4.9, 4.9, 4.8], "r²SCAN+rVV10": [-1.8, 0.0, 4.9, 4.9, 4.8], "optB88-vdW": [-1.43, 0.0, 4.9, 4.9, 4.8], "RPBE": [-0.38, 0.0, 4.7, 4.1, 3.8]}, {"step": "SiH2Cl2* → SiH2Cl* + Cl*", "times": "5/2", "rev-vdW-DF2": [-0.03, 10.8, 11.2, 11.5], "r²SCAN+rVV10": [0.0, 0.22, 10.3, 10.8, 11.1], "optB88-vdW": [-0.05, 0.07, 11.9, 12.1, 12.2], "RPBE": [-0.28, 0.01, 12.5, 12.6, 12.6], "bonds_at_the_saddle": "Si–Cl 3.12 Å", "log10_prefactor": 12.7}, {"step": "SiH2Cl* → SiHCl* + H*", "times": "5/2", "rev-vdW-DF2": [-0.67, 0.26, 10.9, 11.3, 11.6], "r²SCAN+rVV10": [0.26, 10.9, 11.3, 11.6], "optB88-vdW": [-0.63, 0.29, 10.6, 11.1, 11.4], "RPBE": [-0.68, 0.31, 10.4, 10.9, 11.3], "bonds_at_the_saddle": "Si–H 2.59 Å", "log10_prefactor": 13.6}, {"step": "SiHCl* → SiCl* + H*", "times": "5/2", "rev-vdW-DF2": [-0.3, 0.27, 10.1, 10.6, 10.9], "r²SCAN+rVV10": [-0.26, 0.41, 8.6, 9.3, 9.9], "optB88-vdW": [-0.29, 0.28, 10.0, 10.5, 10.9], "RPBE": [-0.29, 0.3, 9.8, 10.3, 10.7], "bonds_at_the_saddle": "Si–H 2.17 Å", "log10_prefactor": 13.0}, {"step": "(Cp)* + H* → CpH*", "rev-vdW-DF2": [-0.05, 0.89, 4.3, 6.0, 7.1], "r²SCAN+rVV10": [0.06, 1.03, 2.9, 4.8, 6.1], "optB88-vdW": [-0.06, 0.88, 4.4, 6.0, 7.2], "RPBE": [-0.05, 0.88, 4.5, 6.1, 7.2], "bonds_at_the_saddle": "C–H 1.70 Å", "log10_prefactor": 13.8}, {"step": "CpH* → CpH(g)", "rev-vdW-DF2": [2.32, 2.32, -5.2, -1.1, 1.8], "r²SCAN+rVV10": [2.72, 2.72, -9.6, -4.6, -1.2], "optB88-vdW": [2.23, 2.23, -4.3, -0.3, 2.5], "RPBE": [1.05, 1.05, 8.3, 10.1, 11.4], "log10_prefactor": 19.3}, {"step": "SiCl* + Cl* → SiCl2*", "times": "1/2", "rev-vdW-DF2": [0.34, 0.75, 4.2, 5.6, 6.6], "r²SCAN+rVV10": [0.32, 0.84, 3.2, 4.8, 5.9], "optB88-vdW": [0.3, 0.71, 4.6, 6.0, 6.9], "RPBE": [0.4, 0.84, 3.3, 4.9, 5.9], "bonds_at_the_saddle": "Si–Cl 2.30 Å", "log10_prefactor": 12.2}, {"step": "SiCl2* → SiCl2(g)", "times": "1/2", "rev-vdW-DF2": [2.65, 2.65, -10.0, -5.3, -2.0], "r²SCAN+rVV10": [3.19, 3.19, -15.8, -10.1, -6.1], "optB88-vdW": [2.61, 2.61, -9.6, -4.9, -1.7], "RPBE": [1.91, 1.91, -2.1, 1.2, 3.5], "log10_prefactor": 18.0}, {"step": "SiCl* + H* → HCl* + Si*", "times": "4", "note": "Its top isn't a converged saddle, but is held where a learned potential's was.", "rev-vdW-DF2": [1.57, 1.57, -2.2, 0.8, 2.8], "r²SCAN+rVV10": [1.74, 1.74, -4.0, -0.7, 1.6], "optB88-vdW": [1.63, 1.63, -2.9, 0.1, 2.1], "RPBE": [1.62, 1.62, -3.4, -0.5, 1.6], "log10_prefactor": 14.6}, {"step": "HCl* → HCl(g)", "times": "4", "rev-vdW-DF2": [0.23, 0.23, 11.7, 12.0, 12.2], "r²SCAN+rVV10": [0.28, 0.28, 11.2, 11.6, 11.8], "optB88-vdW": [0.26, 0.26, 11.5, 11.8, 12.1], "RPBE": [-0.13, 0.0, 13.0, 13.1, 13.1], "log10_prefactor": 14.1}, {"step": "Cl* + Si* → SiCl*", "times": "2", "rev-vdW-DF2": [-0.02, 0.46, 7.5, 8.4, 9.0], "r²SCAN+rVV10": [0.08, 0.62, 5.8, 7.0, 7.8], "optB88-vdW": [-0.05, 0.42, 7.9, 8.7, 9.3], "RPBE": [0.45, 7.6, 8.5, 9.1], "bonds_at_the_saddle": "Si–Cl 2.17 Å", "log10_prefactor": 12.4}]}]}, "competing_reactions": {"fastest_steps_of_each_reactant_and_ligand": {"Ni(CH2CHCH2)(Cp)*": [{"step": "Ni(CH2CHCH2)(Cp)* → Ni(Cp)* + CH2CHCH2*", "rev-vdW-DF2": [-1.55, 0.01, 12.4, 12.5, 12.5], "r²SCAN+rVV10": [-1.79, 0.03, 12.2, 12.3, 12.3], "optB88-vdW": [-1.48, 0.02, 12.4, 12.4, 12.4], "RPBE": [-1.71, 0.03, 12.3, 12.3, 12.4], "bonds_at_the_saddle": "Ni–C 2.14 Å", "log10_prefactor": 12.6}, {"step": "Ni(CH2CHCH2)(Cp)* → Ni(CH2CHCH2)* + (Cp)*", "values": "as above"}, {"step": "Ni(CH2CHCH2)(Cp)* → Ni(CH2CHCH)(Cp)* + H*", "rev-vdW-DF2": [-0.61, 5.1, 6.5, 7.5], "r²SCAN+rVV10": [-0.8, 0.96, 4.5, 6.1, 7.2], "optB88-vdW": [-0.57, 0.86, 5.6, 6.9, 7.9], "RPBE": [-0.58, 0.82, 6.0, 7.2, 8.2], "bonds_at_the_saddle": "C–H 1.49 Å", "log10_prefactor": 14.5}, {"step": "Ni(CH2CHCH2)(Cp)* → Ni(CH2CHCH2)Cp(g)", "rev-vdW-DF2": [2.67, 2.67, -9.0, -4.1, -0.7], "r²SCAN+rVV10": [3.09, 3.09, -13.6, -7.9, -3.9], "optB88-vdW": [2.57, 2.57, -7.9, -3.2, 0.1], "RPBE": [0.62, 0.62, 12.8, 13.1, 13.1], "log10_prefactor": 19.3}], "SiH2Cl2*": [{"step": "SiH2Cl2* → SiH2Cl* + Cl*", "values": "as above"}, {"step": "SiH2Cl2* → SiHCl2* + H*", "rev-vdW-DF2": [-0.05, 7.4, 8.2, 8.9], "r²SCAN+rVV10": [-0.09, 0.51, 6.9, 7.9, 8.5], "optB88-vdW": [-0.07, 0.43, 7.7, 8.5, 9.1], "RPBE": [-0.05, 0.4, 8.1, 8.8, 9.4], "bonds_at_the_saddle": "Si–H 2.03 Å", "log10_prefactor": 12.4}, {"step": "SiH2Cl2* → SiH2Cl2(g)", "rev-vdW-DF2": [1.3, 4.0, 5.8], "r²SCAN+rVV10": [1.8, 1.8, -1.8, 1.4, 3.6], "optB88-vdW": [1.43, 1.43, 2.0, 4.6, 6.3], "RPBE": [0.38, 0.38, 13.0, 13.1, 13.1], "log10_prefactor": 17.2}], "CH2CHCH2*": [{"step": "CH2CHCH2* → CH2CHCH* + H*", "values": "as above"}], "(Cp)*": [{"step": "(Cp)* → CHCHCHCHCH*", "rev-vdW-DF2": [0.39, 1.22, 0.6, 2.7, 4.3], "r²SCAN+rVV10": [0.46, 1.29, -0.2, 2.1, 3.8], "optB88-vdW": [0.3, 1.26, 0.2, 2.4, 4.0], "RPBE": [0.48, 1.32, -0.5, 1.9, 3.6], "bonds_at_the_saddle": "C–C 2.10 Å", "log10_prefactor": 13.5}, {"step": "(Cp)* → cyclo[CCHCHCHCH]* + H*", "rev-vdW-DF2": [0.31, 1.56, -0.6, 2.1, 3.9], "r²SCAN+rVV10": [0.28, 1.74, -2.5, 0.5, 2.6], "optB88-vdW": [0.25, 1.51, 0.0, 2.5, 4.3], "RPBE": [0.3, 1.42, 0.9, 3.3, 5.0], "bonds_at_the_saddle": "C–H 1.56 Å", "log10_prefactor": 15.8}]}, "the_precursor_alone": {"about": "One dose and purge of the precursor on the clean face at 400 °C, in rev-vdW-DF2's simulation.", "gases_given_off_less_taken_up_per_nm2": {"C2H2(g)": 43, "Ni(CH2CHCH2)Cp(g)": -37, "CpH(g)": 36, "H2(g)": 16, "C2H4(g)": 4.4, "CH3CHCH2(g)": 0.54, "CH2CHCCH(g)": 0.27}, "left_on_each_nm2": {"Ni*": 7.0, "CHCHCHC*": 4.0, "C2*": 0.14}, "one_of_its_routes": "Ni(CH2CHCH2)Cp(g) → Ni* + CpH(g) + 3/2 C2H2(g) + 1/2 H2(g)", "steps": [{"step": "Ni(CH2CHCH2)Cp(g) → Ni(CH2CHCH2)(Cp)*", "values": "as above"}, {"step": "Ni(CH2CHCH2)(Cp)* → Ni(Cp)* + CH2CHCH2*", "values": "as above"}, {"step": "CH2CHCH2* → CH2CHCH* + H*", "values": "as above"}, {"step": "CH2CHCH* → CHCHCH* + H*", "values": "as above"}, {"step": "CHCHCH* → C2H2* + CH*", "values": "as above"}, {"step": "CH* → C* + H*", "times": "1/2", "values": "as above"}, {"step": "Ni(Cp)* + H* → Ni* + CpH*", "note": "Its top is the highest of several saddles.", "rev-vdW-DF2": [-0.29, 0.87, 3.7, 5.3, 6.4], "r²SCAN+rVV10": [-0.28, 0.99, 2.4, 4.2, 5.5], "optB88-vdW": [-0.32, 0.94, 2.9, 4.6, 5.8], "RPBE": [-0.25, 0.86, 3.8, 5.4, 6.5], "bonds_at_the_saddle": "Ni–C 2.03 Å, C–H 1.43 Å", "log10_prefactor": 12.9}, {"step": "CpH* → CpH(g)", "values": "as above"}, {"step": "CH* + C* → CHC*", "times": "1/2", "values": "as above"}, {"step": "CHC* + H* → C2H2*", "times": "1/2", "values": "as above"}, {"step": "C2H2* → C2H2(g)", "times": "3/2", "values": "as above"}, {"step": "2 H* → H2*", "times": "1/2", "values": "as above"}, {"step": "H2* → H2(g)", "times": "1/2", "values": "as above"}]}, "by_thermodynamics": {"about": "Each reactant's most favourable overall reaction by itself or with the film, whatever its rate, among the calculated solids and this network's gases, by rev-vdW-DF2's free energy at 300 °C.", "Ni(CH2CHCH2)Cp": {"reaction": "17 NiSi(s) + Ni(CH2CHCH2)Cp(g) → 9 Ni2Si(s) + 8 SiC(s) + 5 H2(g)", "electronic energy, and free energy at 200, 300 and 400 °C with each gas at 1 bar, in eV": {"rev-vdW-DF2": [-3.74, -6.49, -6.87, -7.23], "r²SCAN+rVV10": [-4.73, -7.48, -7.86, -8.22], "optB88-vdW": [-4.34, -7.09, -7.47, -7.83], "RPBE": [-1.29, -4.03, -4.41, -4.77]}, "agreement": "The functionals agree on the sign at 300 °C, where they differ by up to 3.45 eV, or 52% of its mean size."}, "SiH2Cl2": {"reaction": "1/2 NiSi(s) + SiH2Cl2(g) → 1/2 NiSi2(s) + 1/2 SiCl4(g) + H2(g)", "electronic energy, and free energy at 200, 300 and 400 °C with each gas at 1 bar, in eV": {"rev-vdW-DF2": [-0.1, -0.29, -0.32, -0.35], "r²SCAN+rVV10": [-0.14, -0.33, -0.36, -0.39], "optB88-vdW": [-0.02, -0.21, -0.24, -0.28], "RPBE": [0.04, -0.15, -0.18, -0.21]}, "agreement": "The functionals agree on the sign at 300 °C, where they differ by up to 0.18 eV, or 65% of its mean size."}}, "decomposition_in_the_gas": {"method": "Single points in Gaussian bases in our DFT code, on PBE0-D3(BJ) structures, for the single steps that a search with the learned potential OrbMol-v2 found likeliest. Saddles have transition-state theory's rates, and bonds that break without one a ceiling, from rejoining at every collision. The rates are for 10 Pa of the vapour in 100 Pa of N2, and are forward ones alone, so less is lost where the products rejoin. Surfaces, chains and routes of several steps aren't counted, and can be far faster. Against 5 measured rates of silanes' and aluminium alkyls' eliminations at high pressure, the rates were off by a mean factor of 18.1 in ωB97M-V, 19.8 in PBE0-D3(BJ) and 86.0 in r²SCAN-D4. As free-energy barriers, in ωB97M-V, 8 differences between them of over 0.2 eV (0.68 on average) were 29% off, and 100% had the right sign. So ωB97M-V missed our pass mark (tenfold, with differences under 50% off and 85% right in sign). No transition metal's rate was checked, nor the slowing at low pressure. These rates aren't in the simulation.", "Ni(CH2CHCH2)Cp": {"fastest_at_400_°C": "Ni(CH2CHCH2)Cp → NiHCp + CH2CCH2", "doubts": ["Some of these results are doubtful; see the notes after them."], "log10 of a ceiling on the calculated channels' forward rate per second at 200, 300 and 400 °C": {"ωB97M-V": [-7.3, -2.6, 0.7], "PBE0-D3(BJ)": [-8.6, -3.6, -0.2], "r²SCAN-D4": [-12.4, -6.8, -2.9], "ωB97M(2)": [-23.1, -15.6, -10.4], "CCSD(T)": [-15.0, -8.9, -4.7]}, "notes_on_the_results": {"doubts": ["The fastest channel, Ni(CH2CHCH2)Cp → NiHCp + CH2CCH2, needs a change of spin, so its real rate may be lower by many powers of ten.", "ωB97M-V's energy of Ni(CH2CHCH2)Cp → NiHCp + CH2CCH2 is 70 kJ/mol below CCSD(T)'s 337 (both electronic), so the main value is unsure.", "The energy of Ni(CH2CHCH2)Cp → NiHCp + CH2CCH2 by ωB97M(2) lies 97 kJ/mol outside the other functionals' 267 to 313 (all electronic). Either side may be wrong."]}}, "SiH2Cl2": {"fastest_at_400_°C": "SiH2Cl2 → SiHCl + HCl", "log10 of the calculated channels' forward rate per second at 200, 300 and 400 °C": {"ωB97M-V": [-18.9, -13.3, -9.4], "PBE0-D3(BJ)": [-17.4, -12.1, -8.4], "r²SCAN-D4": [-18.2, -12.7, -8.9], "ωB97M(2)": [-19.7, -14.0, -10.0], "CCSD(T)": [-19.3, -13.6, -9.7]}}}}, "simulated_growth": {"about": "Simulated every 25 °C. Growth is the metal's atoms a nm² in the last cycle, and counts from 0.15. It's unlimited, as in chemical vapour deposition, if it's over 30 or if a dose of the precursor by itself still deposits over a quarter as much after 200 to 1,900 s of it, on the shared steps, which lack any traps or routes that this cycle's add. That deposit may then still be changing, by tenfold or more. What one reactant deposits otherwise is named at about that share, and etching is a net loss of the metal. Such rates assume an endless supply of gas. Self-limited growth needn't be saturated, since the cycle may clear the residues that stop a reactant by itself. A window is where growth is self-limited, the metal's share of the deposit is within 9 at.% of the film's, the precursor doesn't go on depositing with its residues, and no foreign solid is named. One is named only if it's favoured at the end of every dose (in unlimited growth, of the precursor's), among the elements and the incomplete set of compounds, nearly all binary, that were calculated. The face also has to hold over one atom a nm² of each of its foreign elements, even if only in whole ligands, so a solid may be favoured within a window too. Of several, the one that gains most for each of its atoms is named, though another may be more stable. Where the cycles swing, and no solid passes that test in all of them, one that passes it in over half of them is named. Wherever growth passed those tests as self-limited, up to five cycles were also run with the precursor's dose 100 times as long, and likewise with that of any co-reactant with Al or Zn. The precursor's part of a deposit is its metal, and that co-reactant's is all the rest. Unless that part was then under 4.5 atoms a nm², or under 7.5 times the usual growth, whole runs followed with the dose 10 and 100 times as long, and one that swings gives its mean. A rise from one length to the next is steep if each usual dose's length adds over 0.15 atoms a nm², and over a quarter of the usual growth. Growth doesn't count as self-limited where that part passes 45 atoms a nm² (80 for the precursor on a metal, with a co-reactant of Si or B, or with one of Al or Zn where the precursor alone deposits under 0.15) with or after a steep rise, even if it then levels off. Where the hundredfold dose gave under 45, but over 13.5 and over 22.5 times the usual growth, a dose 1,000 times as long was run too, which counts only if its own rise is steep. All those runs start from the clean face, which a longer dose can poison sooner, so a rise can be missed. The amounts are given up to 400 °C, and not for the further runs. All four functionals put every checked deposition from a halide, a carbonyl or RuO4 too far uphill, by about half of its enthalpy's mean size, so a lack of growth, or etching, may be false even where they agree.", "doubt": "Any metal from the precursor by itself grows at this compound face's rates, though it would soon cover the face, so such growth may be false. As the precursor lands, a ligand already lets go of much of its hold on the metal, so its binding includes that, and its first barriers aren't those of the whole molecule. Whether a search finds such a form is partly chance, and can make similar precursors' binding differ by over 2 eV. The precursor's carbon has no sink in the model's main runs, so any that stays shuts the face, and limits the growth by assumption. A lack of deposition by the precursor alone, or a window's upper end, is therefore no sign that it's stable. In the other limit, if its carbon can also become graphite with no barrier, which may be too easy, the precursor alone first goes on depositing at 175 °C in rev-vdW-DF2. Only bare C atoms and chains become graphite, so any other fragments can jam the face, and delay that by over 100 K. Growth counts as self-limited at 300 to 325 and 425 to 475 °C in RPBE, though it's unlimited at a lower temperature. Only thresholds tell the two apart, so it may still rise in step with the dose. At 50 °C in rev-vdW-DF2, where no growth is given, Ni starts to deposit within 200 more cycles, though perhaps not as the pure film. A functional was run so long at one temperature at most, so growth may start late at others too. In rev-vdW-DF2 at 375 to 400 °C a dose converts or removes nearly all of the main solid in the one layer within reach, so with a deeper reach it might go on. Near or below the simulated amounts of Ni*, DFT's layers rebuild the face or react, so their saturation is unsure, and a real face may go on reacting.", "rev-vdW-DF2": {"outcomes": {"50 °C": "no growth of NiSi, with solid C favoured", "150 to 175 °C": "self-limited growth, with solid C favoured", "200 to 275 °C": "no growth of NiSi, with solid C favoured", "300 °C": "self-limited growth, off the film's composition, with solid C favoured", "325 to 350 °C": "no growth of NiSi, with solid C favoured", "375 °C": "self-limited growth, off the film's composition, with solid C favoured; a dose converts or removes nearly all of the main solid within reach, so the amounts may depend on that assumed depth", "400 to 425 °C": "self-limited growth, off the film's composition, with solid SiC favoured; a dose converts or removes nearly all of the main solid within reach, so the amounts may depend on that assumed depth", "450 to 475 °C": "self-limited growth, off the film's composition, with solid C favoured", "500 °C": "self-limited growth, off the film's composition, with solid C favoured; a dose converts or removes nearly all of the main solid within reach, so the amounts may depend on that assumed depth", "525 to 600 °C": "unlimited growth, off the film's composition, with solid C favoured", "625 to 650 °C": "unlimited growth, off the film's composition, with solid C favoured; a dose converts or removes nearly all of the main solid within reach, so the amounts may depend on that assumed depth"}, "°C": [100, 150, 200, 250, 300, 350, 400], "Ni in a cycle": [0.12, 0.049, 0.22, 0, 25], "Si in a cycle": [0.12, 0.09, 0.43, 0, 50], "Ni from the precursor alone, with no sink for its carbon": [0.0054, 0.0098, 0.016, 0.0076, 0.018, 0, 0], "Ni from the precursor alone, if its residues can form solids, and its carbon graphite, with no barrier": [0.0054, 3.5, 6.6, 7.5, 0, 0], "still_changing_in_the_last_cycle": "50 to 125, 175 to 225 and 275 to 325 °C", "earlier_cycles_that_did_grow_where_the_last_doesn't,_if_ten_or_more": {"50 °C": 11, "100 °C": 66, "125 °C": 49, "200 °C": 64, "225 °C": 23, "250 °C": 16, "275 °C": 62, "325 °C": 35, "350 °C": 11}, "where_the_layer_swings_from_cycle_to_cycle_so_that_the_last_ones'_mean_is_given": "450 °C", "C left in broken ligands by its first dose": [20, 23, 22, 13, 22, 18, 16], "at_50_°C_where_the_cycles_give_no_growth": {"Ni in a cycle, as the mean of the last 20 of 200 more": 0.27, "most_limiting_step": "Ni(CH2CHCH2)* + H* → Ni* + CH3CHCH2*, in the dose and purge of SiH2Cl2. Its barrier on the bare face is 0.96 eV. Made ten times faster both ways, it raises the growth a few cycles later from 0.085 to 2.3, the most of 17 tried that pile up no residue. Over the last 20 of 200 more cycles the mean growth is 2.2 with that haste, and 0.27 without. It makes a bare adatom, which real growth may not need."}}, "r²SCAN+rVV10": {"outcomes": {"50 to 275 °C": "no growth of NiSi, with solid C favoured", "300 to 350 °C": "self-limited growth, off the film's composition, with solid SiC favoured", "400 °C": "no growth of NiSi, with solid SiC favoured", "425 to 450 °C": "no growth of NiSi, with solid C favoured", "475 to 575 °C": "self-limited growth, off the film's composition, with solid C favoured; a dose converts or removes nearly all of the main solid within reach, so the amounts may depend on that assumed depth", "600 °C": "unlimited growth, off the film's composition, with solid C favoured; a dose converts or removes nearly all of the main solid within reach, so the amounts may depend on that assumed depth", "625 to 650 °C": "unlimited growth, off the film's composition, with solid C favoured; the precursor by itself deposits more if its residues can form Ni3C (which is unstable to its elements at 300 °C, and so stands for an impure film)"}, "°C": [100, 150, 200, 250, 300, 350, 400], "Ni in a cycle": [0.029, 0.12, 0.06, 0.23, 0], "Si in a cycle": [0.019, 0.12, 0.45, 0], "Ni from the precursor alone, with no sink for its carbon": [0, 0.02, 0.017, 0.025, 0.025, 0.021, 0], "the same if its residues can form solids": [0, 0.021, 0.025, 0.028, 0.11, 0.0062, 0], "Ni from the precursor alone, if its residues can form solids, and its carbon graphite, with no barrier": [0, 0.013, 0.27, 3.5, 7.1, 0, 390], "atoms a nm² in a cycle with longer doses of Ni(CH2CHCH2)Cp": {"300 °C, where a longer dose's amounts are still changing": {"times as long": [1, 10, 100], "Ni": [0.23, 0.43, 1.6], "Si": [0.45, 0.85, 3.2]}, "325 °C, where a longer dose's amounts are still changing": {"times as long": [1, 10, 100], "Ni": [0.42, 0.72], "Si": [0.84, 1.4, 3.3]}, "350 °C, where a longer dose's amounts are still changing": {"times as long": [1, 10, 100], "Ni": [0.44], "Si": [0.89, 2.2]}}, "still_changing_in_the_last_cycle": "100 to 125, 250 and 325 to 375 °C", "earlier_cycles_that_did_grow_where_the_last_doesn't,_if_ten_or_more": {"200 °C": 29, "225 °C": 20, "250 °C": 36, "275 °C": 30, "375 °C": 83, "400 °C": 30}, "C left in broken ligands by its first dose": [16, 22, 21, 22, 14, 26, 23], "at_275_°C_where_the_cycles_give_no_growth": {"left_on_each_nm2": {"SiCl*": 6.9, "CHCHCHC*": 3.5, "CHCHCCH*": 0.61, "Si*": 0.14}, "most_limiting_step": "None was confirmed. Making Ni(CH2CHCH2)(Cp)* → Ni(CH2CHCH2)* + (Cp)* ten times faster both ways raises the growth a few cycles later from 0.078 to 0.22, the most of 31 tried that pile up no residue, but that gain fades. Over the last 20 of 200 more cycles the mean growth is 0.053 with that haste, and 0.073 without. No other step was followed so long."}}, "optB88-vdW": {"°C": [100, 150, 200, 250, 300, 350, 400], "Ni in a cycle": [0.43, 0.38, 0.3, 0.2, 0, 52], "Si in a cycle": [0.41, 0.37, 0.3, 0.4, 0], "Ni from the precursor alone, with no sink for its carbon": [0.012, 0, 0.021, 0.016, 0.044, 0.026, 0], "the same if its residues can form solids": [0.012, 0.02, 0.083, 0.033, 0.046, 0, 0], "Ni from the precursor alone, if its residues can form solids, and its carbon graphite, with no barrier": [0.012, 0.025, 0.21, 2.3, 15, 0, 470], "atoms a nm² in a cycle with longer doses of Ni(CH2CHCH2)Cp": {"200 °C, where a longer dose's amounts are still changing": {"times as long": [1, 10, 100], "Ni": [1.4, 3.6], "Si": [1.4, 3.6]}, "225 °C, where a longer dose's amounts are still changing": {"times as long": [1, 10, 100], "Ni": [0.46, 2.5], "Si": [0.46, 2.5]}, "250 °C, where a longer dose's amounts are still changing": {"times as long": [1, 10, 100], "Ni": [0.3, 0.78, 1.4], "Si": [0.3, 0.78, 1.4]}, "275 °C, where a longer dose's amounts are still changing": {"times as long": [1, 10, 100], "Ni": [0.27, 0.93, 2.5], "Si": [0.31, 0.93, 2.5]}, "300 °C, where a longer dose's amounts are still changing": {"times as long": [1, 10, 100], "Ni": [0.2, 4.9], "Si": [0.4, 1.6]}, "325 °C, where a longer dose's amounts are still changing": {"times as long": [1, 10, 100], "Ni": [1.3, 2.2], "Si": [0.34, 3.1]}}, "still_changing_in_the_last_cycle": "75 to 100, 150, 225 to 250 and 300 to 350 °C", "earlier_cycles_that_did_grow_where_the_last_doesn't,_if_ten_or_more": {"50 °C": 14, "350 °C": 19, "375 °C": 10}, "C left in broken ligands by its first dose": [20, 23, 22, 7.2, 15, 16, 16], "at_50_°C_where_the_cycles_give_no_growth": {"left_on_each_nm2": {"H*": 2.6, "SiCl2CH2CHCH2*": 2.3, "Ni(CH2CHCH2)*": 1.6, "CHCHCH*": 1.2}, "most_limiting_step": "SiCl2CH2CHCH2* + Cl* → SiCl3CH2CHCH2*, in the dose and purge of SiH2Cl2. Its barrier on the bare face is 1.54 eV. Made ten times faster both ways, it raises the growth a few cycles later from 0.026 to 0.089, the most of 16 tried that pile up no residue. Over the last 20 of 200 more cycles the mean growth is 0.15 with that haste, and 0.033 without."}}, "RPBE": {"°C": [100, 150, 200, 250, 300, 350, 400], "Ni in a cycle": [0.052, 0.03, 0.014], "Si in a cycle": [0.026, 0.015, 0, 0.057], "Ni from the precursor alone, with no sink for its carbon": [0, 0.015, 0.013, 0.082, 0.29, 1.2], "the same if its residues can form solids": [0, 0.015, -0.031, 0.12, 0.41, 3.4], "Ni from the precursor alone, if its residues can form solids, and its carbon graphite, with no barrier": [0, 0.016, 0, 11, 52, 160], "atoms a nm² in a cycle with longer doses of Ni(CH2CHCH2)Cp": {"300 °C": {"times as long": [1, 10, 100], "Ni": [24], "Si": [0.29, 0.3]}, "325 °C": {"times as long": [1, 10, 100], "Ni": [3.6, 6.2, 54], "Si": [1.8, 0.67, 0.68]}}, "still_changing_in_the_last_cycle": "100 to 150 and 200 to 225 °C", "earlier_cycles_that_did_grow_where_the_last_doesn't,_if_ten_or_more": {"150 °C": 18, "175 °C": 40}, "C left in broken ligands by its first dose": [16, 9.8, 5.8, 5.9, 5.3, 2.5], "at_225_°C_where_the_cycles_give_no_growth": {"left_on_each_nm2": {"Ni*": 7.0, "NiCl*": 4.9, "Ni(cyclo[CCHCHCHCH])*": 2.2, "CHCHC*": 0.2}, "most_limiting_step": "Ni(Cp)* + H* → Ni* + CpH*, in the dose and purge of Ni(CH2CHCH2)Cp. Its barrier on the bare face is 0.86 eV. Made ten times faster both ways, it raises the growth a few cycles later from 0.067 to 0.13, the most of 27 tried that pile up no residue. Over the last 20 of 200 more cycles the mean growth is 0.13 with that haste, and 0.063 without. It makes a bare adatom, which real growth may not need."}}, "rev-vdW-DF2, if every adsorbate crowds every other": {"50 to 100 °C": "no growth of NiSi", "125 to 150 °C": "self-limited growth, with solid C favoured", "175 to 200 °C": "no growth of NiSi, with solid C favoured", "225 °C": "self-limited growth, with solid C favoured", "250 to 300 °C": "no growth of NiSi, with solid C favoured", "325 to 350 °C": "self-limited growth, with solid C favoured", "375 to 400 °C": "self-limited growth, off the film's composition, with solid C favoured; a dose converts or removes nearly all of the main solid within reach, so the amounts may depend on that assumed depth", "450 to 475 °C": "unlimited growth, off the film's composition, with solid C favoured; a dose converts or removes nearly all of the main solid within reach, so the amounts may depend on that assumed depth; the precursor by itself deposits more if its residues can form Ni3C (which is unstable to its elements at 300 °C, and so stands for an impure film)", "500 °C": "unlimited growth, off the film's composition, with solid C favoured; the precursor by itself deposits more if its residues can form Ni3C (which is unstable to its elements at 300 °C, and so stands for an impure film)", "525 °C": "unlimited growth, with solid C favoured; a dose converts or removes nearly all of the main solid within reach, so the amounts may depend on that assumed depth; the precursor by itself deposits more if its residues can form Ni3C (which is unstable to its elements at 300 °C, and so stands for an impure film)"}, "rev-vdW-DF2, if a metal atom can join or leave the film with one halogen, as at a kink": {"50 °C": "no growth of NiSi, with solid C favoured", "150 to 175 °C": "self-limited growth, with solid C favoured", "200 to 275 °C": "no growth of NiSi, with solid C favoured", "300 °C": "self-limited growth, off the film's composition, with solid C favoured", "325 to 350 °C": "no growth of NiSi, with solid C favoured", "375 °C": "self-limited growth, off the film's composition, with solid C favoured; a dose converts or removes nearly all of the main solid within reach, so the amounts may depend on that assumed depth", "400 to 425 °C": "self-limited growth, off the film's composition, with solid SiC favoured; a dose converts or removes nearly all of the main solid within reach, so the amounts may depend on that assumed depth", "450 to 475 °C": "self-limited growth, off the film's composition, with solid C favoured", "500 °C": "self-limited growth, off the film's composition, with solid C favoured; a dose converts or removes nearly all of the main solid within reach, so the amounts may depend on that assumed depth", "525 to 600 °C": "unlimited growth, off the film's composition, with solid C favoured", "625 to 650 °C": "unlimited growth, off the film's composition, with solid C favoured; a dose converts or removes nearly all of the main solid within reach, so the amounts may depend on that assumed depth"}}, "one_simulated_cycle": {"about": "Cycle 100 of rev-vdW-DF2's simulation at 300 °C, on each nm². Only the largest amounts are given.", "doses": [{"dose": "Ni(CH2CHCH2)Cp", "gases_given_off_less_taken_up": {"C2H2(g)": 0.32, "Ni(CH2CHCH2)Cp(g)": -0.22, "H2(g)": 0.2, "SiCl2(g)": 0.13, "HCl(g)": 0.013, "CpH(g)": 0.012}, "left_after_its_purge": {"SiCl*": 4.7, "CHCHCHC*": 4.1, "Si*": 3.3, "cyclo[CH(SiCl)CHCHCHCH]*": 0.12, "cyclo[CH(Si)CHCHCHCH]*": 0.087}, "change_in_solids": {"NiSi2(s)": 0.19, "NiSi(s)": 0.023}}, {"dose": "SiH2Cl2", "gases_given_off_less_taken_up": {"SiH2Cl2(g)": -21, "H2(g)": 21, "SiCl2(g)": 21, "HCl(g)": 0.9, "CpH(g)": 0.2}, "left_after_its_purge": {"SiCl*": 5.1, "CHCHCHC*": 4.1, "Si*": 3.6}, "change_in_solids": {"NiSi2(s)": 0.021, "NiSi(s)": -0.02}}], "atoms_still_piling_up_in_each_cycle": {"Si": 0.016}}, "simulated_window_up_to_400_°C": {"rev-vdW-DF2": "none", "r²SCAN+rVV10": "none", "optB88-vdW": "none", "RPBE": "none", "agreement": "No functional has one.", "rev-vdW-DF2, if every adsorbate crowds every other": "none", "rev-vdW-DF2, if a metal atom can join or leave the film with one halogen, as at a kink": "none", "self-limited growth, without the window's other conditions": {"rev-vdW-DF2": "75, 150 to 175, 300 and 375 to 400 °C", "r²SCAN+rVV10": "300 to 350 °C", "optB88-vdW": "75 to 325 °C", "RPBE": "300 to 325 °C"}}}